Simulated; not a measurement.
{"formula": "HfTeS4", "space_group": "C2/m", "property": "one free layer's structure and bands, and the energy to peel it off the crystal", "method": {"name": "r²SCAN+rVV10, with HSE06 for the gap that is marked so", "program": "dft", "known_error": "In our tests its exfoliation energies lay within the wide scatter of measurements for three crystals and 35% under the one measurement for a fourth, the gaps of 11 monolayers were on average a fifth narrower than tunnelling spectra give on a substrate (which itself narrows them), and the ionisation energies of three dichalcogenides were within 0.15 eV of the usual values on a substrate, so that with the narrow gaps their affinities came out 0.4 to 0.6 eV too large, while wide-gap BN's ionisation energy was 1.5 eV too small. Those tests were all without HSE06."}, "notes": ["X lies along the layer's a, and Y along its b.", "The layer's other figures leave out spin–orbit coupling.", "The shortest contact between the crystal's layers is S–S.", "The layer was relaxed with about 14 Å of vacuum between its images, keeping its symmetry, and wasn't tested for distortions or unstable vibrations. Its cell is converged to about 0.3% by its stress, with any steps made between relaxations in fixed cells.", "The space group and the ground state are the bulk crystal's, as are the sizes of the errors in the later notes, though their warnings about the method hold for the layer too.", "The remaining notes are on the crystal's structure and ground state.", "Without spin–orbit coupling, a narrow gap in r²SCAN+rVV10 of a compound of Sb, Te, Hg or Tl can be too wide as well as too narrow."], "caution": "Some of these results are doubtful; see the notes after them.", "structure": {"free_layer": {"layer_group_in_its_standard_setting": "p2/m11", "cell": {"a": 3.699, "b": 6.54, "gamma": 90.0}, "columns": ["element", "x", "y", "height_Å"], "atoms": [["Hf", 0.0, 0.0, 0.0], ["Te", 0.5, 0.5, 0.0], ["S", 0.0, 0.3189, -1.477], ["S", 0.5, 0.8395, -1.425], ["S", 0.5, 0.1605, 1.425], ["S", 0.0, 0.6811, 1.477]], "relaxed_in": "r²SCAN+rVV10"}, "bulk_crystal": {"cell": {"a": 13.364, "b": 3.699, "c": 6.54, "beta": 118.66}, "sites": [["Hf", "2a", 0, 0, 0], ["Te", "2d", 0, 0.5, 0.5], ["S", "4i", 0.1262, 0, 0.8047], ["S", "4i", 0.3786, 0, 0.7204]], "relaxed_in": "r²SCAN+rVV10", "starting_structure": "a calculated one from the Alexandria database"}}, "values": {"exfoliation_energy_meV_per_Å2": 17.0, "exfoliation_energy_meV_per_atom": 69, "layer_band_gap_eV": 1.48, "layer_gap_is_direct": null, "layer_least_direct_gap_eV": 1.5, "layer_least_direct_gap_at": "Y", "layer_band_gap_hse06_eV": 1.78, "layer_band_gap_with_spin_orbit_eV": 1.38, "layer_ionisation_energy_eV": 6.15, "layer_electron_affinity_eV": 4.67, "layer_magnetic_order": "none", "layer_thickness_between_outermost_nuclei_Å": 2.95, "layer_strain_when_freed_percent": 0.0, "layer_spacing_in_the_crystal_Å": 5.86, "shortest_contact_between_layers_Å": 3.58}, "ground_state": {"method": "r²SCAN+rVV10", "program": "dft", "energy_above_hull_meV_per_atom": 72, "magnetic_order": "none"}, "notes_on_the_results": {"notes": ["The layer's gap comes out indirect, with its valence top at Y and its conduction bottom at Γ, but by under 0.1 eV, too little for the method to settle.", "In HSE06, by the DFT code, at the same positions and without spin–orbit coupling, the layer's gap is 1.78 eV, direct or nearly so. The crystal's gap in HSE06 is 1.42 eV.", "In the DFT code's r²SCAN+rVV10, the layer's gap is 1.38 eV with spin–orbit coupling and 1.48 eV without."]}, "run_times": {"this_property": ["r²SCAN+rVV10 single point, 12 runs (6 atoms): from 9 s (24 k-points, cell with vacuum) to 16 s (120 k-points) on 4 vCPUs (AMD EPYC), summing to 2.2 min.", "r²SCAN+rVV10 relaxation in a fixed cell, 3 runs (6 atoms, 24 k-points, cell with vacuum): from 11 s (4 steps) to 13 s (5 steps) on 4 vCPUs (AMD EPYC), summing to 36 s.", "r²SCAN+rVV10 single point with band energies, 2 runs (6 atoms, 24 k-points, bands at 68 k-points, cell with vacuum): 9 to 13 s each on 16 vCPUs (AMD EPYC).", "r²SCAN+rVV10 single point with band energies, 6 runs (6 atoms, 24 k-points, cell with vacuum): from 13 s (bands at 33 k-points) to 16 s (bands at 30 k-points) on 4 vCPUs (AMD EPYC), summing to 89 s.", "HSE06 single point with band energies (6 atoms, 32 k-points, bands at 6 k-points, cell with vacuum): 23 s on 32 vCPUs (AMD EPYC).", "HSE06 single point with band energies (6 atoms, 108 k-points, bands at 4 k-points): 19 s on 16 vCPUs (AMD EPYC).", "r²SCAN+rVV10+SOC single point with band energies, 2 runs (6 atoms, 16 k-points, cell with vacuum): 13 s (bands at 11 k-points) and 13 s (with a search for the band edges over many further k-points) on 16 vCPUs (AMD EPYC).", "Together these used 47 vCPU-minutes."]}}